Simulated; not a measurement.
{"formula": "NaCaNbO4", "space_group": "Cmcm", "property": "orbital make-up of the electronic states", "method": {"name": "r²SCAN, with Löwdin's projections of the states", "program": "our DFT code", "known_error": "In our tests on 61 crystals, our DFT code and VASP agreed within 0.05 eV on a centre and 1 point on a share nine times in ten, but another choice of orbitals often changes a share by 10 to 60% of itself, and typically moves a centre by 0.1 eV, or by 0.3 for an early metal's d and 0.7 for a metal's p."}, "notes": ["Our DFT code projects the states on free atoms' orbitals, made orthogonal by Löwdin's method, and our own script averages over energy, so counts and shares are approximate.", "A shell's centre is the mean energy of the middle 80% of its filled states, over all its element's atoms, and its marks are the means around their 10% and 90% points. Its count includes its share of the bonds, so a formally empty shell has one too.", "What a shell has below the lowest energy that is counted, as in the 2s bands of N, O and F, is left out, so its count can be short.", "Energies are from the valence-band top, and states are counted down to −12 eV. A shell may have gaps between its marks, so its centre is a mean and needn't be a level. Weight in a distant band can pull a mark far out, and the centre too.", "The shares of the highest filled and the lowest empty state are means over any states that are degenerate with them. Those within 0.3 eV can differ, since a flatter band nearby can outweigh that state.", "The empty d shell of Ca is projected on for the shares, and not for the counts.", "The d shell of Ca is wide enough to take in part of the neighbours' states, so its weight in the filled states can be too high.", "The remaining notes are on the crystal's structure and ground state.", "In a wide-gap oxide of Ti, V, Nb, Ta, Mo or W, the gap in r²SCAN is typically 0 to 15% below the measured edge of absorption, by our tests."], "caution": "Some of these results are doubtful; see the notes after them.", "values": {"filled_shells": {"Nb 4d": {"electrons_per_atom": 2.7, "centre_eV": -2.76, "lower_mark_eV": -3.2, "upper_mark_eV": -2.1}, "O 2p": {"electrons_per_atom": 5.0, "centre_eV": -1.58, "lower_mark_eV": -3.0, "upper_mark_eV": -0.5}}, "shares_within_0.3_eV_of_the_valence_band_top_percent": {"O 2p": 96, "Nb 4d": 1, "Ca 3d": 1, "the rest": 2}, "shares_within_0.3_eV_of_the_conduction_band_bottom_percent": {"Nb 4d": 12, "Ca 3d": 7, "O 2p": 5, "the rest": 77}, "shares_of_the_highest_filled_state_percent": {"O 2p": 97, "Nb 4d": 1, "Ca 3d": 1, "the rest": 2}, "shares_of_the_lowest_empty_state_percent": {"Nb 4d": 7, "Ca 3d": 6, "O 2p": 3, "the rest": 84}}, "structure": {"cell": {"a": 6.149, "b": 9.592, "c": 7.144}, "sites": [["Na", "4c", 0, 0.3229, 0.25], ["Ca", "4a", 0, 0, 0], ["Nb", "4c", 0, 0.6484, 0.25], ["O", "8f", 0, 0.2396, 0.5434], ["O", "8g", 0.2436, 0.53, 0.25]], "relaxed_in": "r²SCAN", "starting_structure": "a calculated one from the Open Quantum Materials Database"}, "ground_state": {"method": "r²SCAN", "program": "our DFT code", "energy_above_hull_meV_per_atom": 40, "magnetic_order": "none"}, "notes_on_the_results": {"notes": ["The rest of the states lies in shells that aren't named, such as most elements' outer s, or in no orbital, as between the atoms. At the conduction-band bottom it is so large that the named shells are a poor description. Most metals' empty p shells aren't projected on, so their neighbours' counts and shares take in part of that weight."]}, "run_times": {"this_property": ["Our DFT code, r²SCAN single point with density of states, 2 runs (14 atoms, 100 k-points, 968-point k-mesh for the density of states): 24 to 30 s each on 16 vCPUs (Intel Xeon).", "Of these, the runs added for the analysis of the shells (methods run: r²SCAN) used 6.4 vCPU-minutes.", "Of these, the runs added for the analysis of the band edges (methods run: r²SCAN) used 8.0 vCPU-minutes.", "A calculation may also rest on runs that weren't added for it."]}}